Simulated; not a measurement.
{"formula": "La4Ti5Si4O22", "space_group": "C2/m", "property": "surface energy and band edges", "of": {"face": "(0 1 0)", "termination": "half a plane of Ti2O12, with La4Ti3Si4O10 at 1.39 Å beneath it as cut"}, "method": {"name": "r²SCAN+U (U = 1.4 eV on Ti) on a slab", "program": "dft", "known_error": "Magnets with a gap are untested, and on ten faces of other crystals ionisation energies were on average 0.8 eV too low in r²SCAN and 0.4 eV off in HSE06, and up to 1.7 and 1.1 too low. No slab in those tests had a U."}, "notes": ["The slab was started in the crystal's magnetic order, and no other was tried at the face.", "The moments are sizes, for each element's outermost atoms, however deep those lie. Each is within a sphere whose radius is about 0.4 of its atom's shortest bond, so a change in that bond at the face changes the value by that alone.", "The cut leaves half of one plane on each side, and a face that ends in a whole plane can have very different values.", "The cut breaks 13.4 La–O (2.46 to 3.07 Å) and 9.4 Ti–O (2.00 to 2.14 Å) bonds per nm², for the two new faces together.", "The slab is bare and stoichiometric. A learned potential (PET-OMat) chose its cut and starting positions, from which r²SCAN+U relaxed it, with its middle held. A reconstruction may have been missed.", "The remaining notes are on the crystal's structure and ground state.", "r²SCAN+U can choose the wrong magnetic order, or give one to a crystal that really has none.", "A U can give moments to a compound with one d electron that really has none, as it does the metal SrVO₃, and VO₂, whose ions really pair."], "caution": "Some of these results are doubtful; see the notes after them.", "values": {"surface_energy_J_per_m2": 1.52, "ionisation_energy_eV": 4.08, "electron_affinity_eV": 3.55, "gap_at_face_eV": 0.54, "tensile_surface_stress_averaged_over_directions_N_per_m": 0.0, "outer_atoms_move_out_from_slab_middle_A": {"O": {"least": -0.46, "greatest": 0.04}, "Ti": -0.16}, "moment_within_spheres_of_topmost_atoms_μB": {"Ti": 0.48}, "their_moment_within_spheres_in_the_crystal_μB": {"Ti": 0.61}}, "structure": {"cell": {"a": 13.616, "b": 5.727, "c": 11.164, "beta": 100.71}, "sites": [["La", "4i", 0.1432, 0, 0.2585], ["La", "4i", 0.4298, 0, 0.2544], ["Ti", "2a", 0, 0, 0], ["Ti", "2b", 0, 0.5, 0], ["Ti", "2c", 0, 0, 0.5], ["Ti", "4e", 0.25, 0.25, 0], ["Si", "4i", 0.2038, 0, 0.7294], ["Si", "4i", 0.3608, 0, 0.544], ["O", "4i", 0.0901, 0, 0.6584], ["O", "4i", 0.1498, 0, 0.0214], ["O", "4i", 0.2806, 0, 0.6356], ["O", "4i", 0.3116, 0, 0.4031], ["O", "4i", 0.3592, 0, 0.0262], ["O", "8j", 0.0218, 0.2563, 0.1311], ["O", "8j", 0.0709, 0.2683, 0.4131], ["O", "8j", 0.2245, 0.2347, 0.8117]], "relaxed_in": "r²SCAN+U (U = 1.4 eV on Ti)", "starting_structure": "a calculated one from the Materials Project", "slab": {"atoms": 210, "thickness_A": 17.2, "surface_cell": {"a": 11.16, "b": 13.62, "gamma": 79.3}}}, "ground_state": {"method": "r²SCAN+U", "program": "dft", "energy_above_hull_meV_per_atom": 0, "magnetic_order": "ferrimagnetic", "kind_of_order_is_decided_in_this_method": false}, "notes_on_the_results": {"notes": ["Those differ slightly, which adds to the error of any difference between the runs, and can by itself fail a check.", "A calculation of the band edges in HSE06 failed, since the slab's spins changed in one of its runs.", "In the slab's middle, the orbitals that have a U started from the crystal's own filling. Near its faces they went on from a thinner slab's, which had started from that too. The free atoms were slightly shaken. Some or all of the outer Ti ions ended in another filling than the crystal's. The outer ions' other fillings weren't searched, and one may lie lower.", "The remaining notes are on the crystal's structure and ground state.", "The magnetic order is undecided, since the lowest states are too close to rank with confidence."]}, "run_times": {"this_property": ["The learned potential PET-OMat, first guess at the structure, which DFT may not use (35 atoms): 9 s on 4 vCPUs (Intel Xeon).", "The learned potential PET-OMat, screening and relaxations of candidate slabs, 6 runs: from 11 s (at most 96 atoms) to 15 min (at most 200 atoms, 8 faces) on 16 vCPUs, summing to 46 min.", "r²SCAN+U single point, with its SCF unconverged, 2 runs (105 atoms, 15 k-points, spin-polarised, cell with vacuum): 40 to 65 min each on 32 vCPUs (AMD EPYC).", "r²SCAN+U single point, out of memory (105 atoms, 15 k-points, spin-polarised, cell with vacuum): 10 s on 32 vCPUs (AMD EPYC).", "r²SCAN+U single point, 13 runs (spin-polarised): from 41 s (35 atoms, 90 k-points) to 31 min (70 atoms, 80 k-points, cell with vacuum) on 16 vCPUs (AMD EPYC), summing to 1.7 h.", "r²SCAN+U single point (105 atoms, 50 k-points, spin-polarised, cell with vacuum): 18 min on 32 vCPUs (AMD EPYC).", "r²SCAN+U relaxation in a fixed cell, 2 runs (spin-polarised): 4.0 min (35 atoms, 108 k-points, 6 steps) and 67 min (140 atoms, 4 k-points, cell with vacuum, 26 steps) on 16 vCPUs.", "r²SCAN+U relaxation in a fixed cell (210 atoms, 4 k-points, spin-polarised, cell with vacuum, 14 steps): 15 min on 32 vCPUs (AMD EPYC).", "r²SCAN+U single point with band energies (210 atoms, 9 k-points, bands at 14 k-points, spin-polarised, cell with vacuum): 18 min on 32 vCPUs (AMD EPYC).", "r²SCAN+U single point with band energies, 2 runs (35 atoms, bands at 1 k-point, spin-polarised): 18 s (18 k-points) and 33 s (48 k-points) on 16 vCPUs (AMD EPYC).", "HSE06 single point with band energies, 2 runs (35 atoms, 18 k-points, bands at 2 k-points, spin-polarised): 19 to 23 min each on 16 vCPUs (AMD EPYC).", "PBEsol+U single point, 2 runs (35 atoms, 6 k-points, spin-polarised): 18 to 30 s each on 4 vCPUs (AMD EPYC).", "PBEsol+U search for the lowest filling of the orbitals (35 atoms, 6 k-points, spin-polarised, light settings): 3.5 min on 4 vCPUs (AMD EPYC).", "HSE06 single point (140 atoms, 4 k-points, spin-polarised, cell with vacuum): 18 h on 32 vCPUs (Intel Xeon).", "r²SCAN+U single point, 2 runs (105 atoms, spin-polarised, cell with vacuum): 32 min (15 k-points) and 78 min (50 k-points) on 32 vCPUs.", "Together these used 793 vCPU-hours.", "These runs were for 6 cuts of its faces together."]}}